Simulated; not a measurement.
{"formula": "TiF3", "space_group": "Pm-3m", "property": "relaxed structure and ground state", "method": {"name": "PBEsol", "program": "dft", "in_general": "The crystal is relaxed with density functional theory in a plane-wave PAW code, using PBEsol, a GGA functional, with spin. DFT starts from a learned potential's guess (PET-MAD or PET-OMat) where that lies near the starting structure, and from the starting structure too where the guess goes far. A few collinear magnetic orders are tried wherever a moment survives, and the relaxation keeps the starting symmetry unless such an order lowers it. All this is at 0 K, for perfectly ordered crystals, without zero-point energy, spin–orbit coupling, a Hubbard U or long-range dispersion forces.", "caveats": ["The ground state's runs didn't search the filling of the open d or f shell, so a state of lower energy, perhaps with a gap, may have been missed."]}, "caution": "Some of these results are doubtful; see the notes after them.", "structure": {"cell": {"a": 3.9}, "sites": [["Ti", "1a", 0, 0, 0], ["F", "3d", 0.5, 0, 0]], "relaxed_in": "PBEsol", "starting_structure": "a measured one from the Crystallography Open Database", "before_relaxation": {"space_group": "R-3c", "cell": {"a": 5.434, "c": 13.642}, "sites": [["Ti", "6b", 0, 0, 0], ["F", "18e", 0.4397, 0, 0.25]]}}, "values": {"volume_Å3_per_atom": 14.83, "density_g_per_cm3": 2.93, "formation_energy_eV_per_atom": -3.344, "band_gap_eV": 0.0, "magnetic_order": "ferromagnetic", "net_spin_moment_μB_per_formula_unit": 1.0, "largest_atomic_spin_moment_μB": 0.7}, "measured": ["The calculation began from the structure of COD 1540115 (Hoppe and Becker, Zeitschrift für anorganische und allgemeine Chemie 568, 126, 1989)."], "notes_on_the_results": {"notes": ["Relaxed TiF₃: space group Pm-3m, 4 atoms in the primitive cell, 14.83 Å³ per atom, 2.93 g/cm³", "The crystal began in space group R-3c with 8 atoms in the primitive cell, and ended within 0.03 Å of this higher symmetry.", "Neighbours: Ti has 6 F at 1.95 Å [TiF₆ octahedron]. F has 2 Ti at 1.95 Å (180° apart). The shortest Ti–Ti distance is 3.90 Å.", "DFT ends in this structure both from the starting structure and from a learned potential's guess.", "Formation energy: −3.344 eV per atom, from ω-Ti (space group P6/mmm; PBEsol puts this form 14 meV per atom lower than hcp Ti) and F₂ molecules.", "Magnetism: ferromagnetic, with a net moment of 1.00 μB per formula unit (μ₀M = 0.196 T). The pairs that F bridges at over 140° are Ti–F–Ti at 3.90 Å (180°). The moments within atomic spheres, whose radii are about 0.4 of each atom's shortest bond and so grow with it, are Ti 0.70 μB.", "This is the lowest state found from 11 collinear starts. On the structure relaxed from parallel spins, rougher runs with fewer k-points give the states these energies in meV per Ti, by the share of Ti–Ti pairs that are opposed: parallel, 0; 1/6 at 3.90 Å, +24; 1/3 at 3.90 Å, +29; half at 3.90 Å, +40. With each relaxed and with the full k-points, the best other state of short period lies 23 meV per Ti higher. An order that turns over less often, as with two layers up and two down, or unevenly, as with one spin in four, lies closer to parallel spins, at +16.1 meV per Ti with the full k-points, but isn't counted as the best other state. The list leaves out further states, from +59 up.", "The Ti ions lie on a symmetry axis with their d level partly filled. Uniform strains that split it led to no clearly lower state, but no run started from a Jahn–Teller distortion that alternates from ion to ion. So PBEsol could have missed a gap that needs such a distortion, or an order of the orbitals or charges.", "Band gap (PBEsol): none, so it is a metal. The density of states at the Fermi level, averaged over about 0.1 eV, is 0.50 per eV per atom. Its spin polarisation is 100%, in favour of the majority spin. It is a half-metal: the minority spin has a gap of 5.91 eV, with the Fermi level 5.60 eV above the gap's lower edge."]}, "run_times": {"this_calculation": ["PBEsol single point, 22 runs: from 3 s (8 atoms, 6×6×6 k-mesh, spin-polarised, light settings) to 10 s (32 atoms, 64 k-points, spin-polarised, light settings) on 4 vCPUs (AMD EPYC), summing to 97 s.", "PBEsol relaxation, 5 runs (spin-polarised): from 10 s (16 atoms, 160 k-points, 7 steps) to 34 s (32 atoms, 256 k-points, 3 steps) on 16 vCPUs (AMD EPYC), summing to 1.7 min.", "PBEsol relaxation, 2 runs (8 atoms): 5 s (5×5×5 k-mesh, spin-polarised, 5 steps) and 6 s (7×7×7 k-mesh, 6 steps) on 4 vCPUs (AMD EPYC).", "PBEsol single point with band energies, 2 runs (4 atoms, 3,456 k-points, spin-polarised): 5 s (bands at 4 k-points) and 6 s (bands at 140 k-points) on 4 vCPUs (AMD EPYC).", "Together these used 35 vCPU-minutes."]}}